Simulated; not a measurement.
{"formula": "LuAlO3", "space_group": "I4/mcm", "property": "relaxed structure and formation energy", "method": {"name": "r²SCAN", "program": "dft", "known_error": "On oxides and halides in our tests, it missed measured formation enthalpies by 0.07 eV per atom and volumes by 1% on average. Its competing phases and elements may have used one too. Put on one zero, their energies agreed within 0.13 meV per atom in nine of ten, but about one magnetic run in fifty ended in another state."}, "notes": ["A learned potential took the relaxation's first steps, and DFT finished it. No distortion of lower symmetry was looked for, except any that an order of spins or orbitals brings, so the crystal may be unstable against one.", "The hull is built from a list of measured and predicted phases of these elements, in the same method. Most of those were relaxed by a learned potential and then loosely by DFT, which in a few left the potential's cell as it was.", "A label such as O1 counts that element's sites, in the structure's order.", "The formation energy is relative to hcp Lu (ferromagnetic in r²SCAN, unlike the real metal; the moments lower that metal by about 25 meV per Lu atom), fcc Al and O₂ molecules.", "The gap in r²SCAN is typically 20 to 30% too narrow, by our tests."], "structure": {"cell": {"a": 5.162, "c": 7.357}, "sites": [["Lu", "4b", 0, 0.5, 0.25], ["Al", "4c", 0, 0, 0], ["O", "4a", 0, 0, 0.25], ["O", "8h", 0.1855, 0.6855, 0]], "relaxed_in": "r²SCAN", "before_relaxation": {"source": "a guess, made by putting other elements into another crystal's structure, and relaxing or resizing it with learned potentials", "space_group": "I4/mcm", "cell": {"a": 5.179, "c": 7.303}, "sites": [["Lu", "4b", 0, 0.5, 0.25], ["Al", "4c", 0, 0, 0], ["O", "4a", 0, 0, 0.25], ["O", "8h", 0.1852, 0.6852, 0]]}}, "values": {"formation_energy_eV_per_atom": -3.517, "energy_above_hull_meV_per_atom": 100, "cohesive_energy_eV_per_atom": 6.81, "band_gap_eV": 4.55, "gap_is_direct": true, "least_direct_gap_eV": 4.55, "density_g_per_cm3": 8.47, "volume_Å3_per_atom": 9.8, "magnetic_order": "none", "dimensions_of_bonding": 3, "is_polar": false, "nearest_neighbours_Å": {"Al–O": 1.84, "Lu–O": 2.28}, "neighbours": {"Lu": "12 O (4 at 2.28, 4 at 2.58 and 4 at 2.94 Å) [distorted LuO₁₂ cuboctahedron]", "Al": "6 O (2 at 1.84 and 4 at 1.88 Å) [AlO₆ octahedron]", "O1": "2 Al at 1.84 Å (180° apart) and 4 Lu at 2.58 Å", "O2": "2 Al at 1.88 Å (151° apart) and 4 Lu (2 at 2.28 and 2 at 2.94 Å)"}, "shortest_distances_of_other_pairs_Å": {"Lu–Al": 3.17, "Lu–Lu": 3.65, "Al–Al": 3.65}, "lowest_mixture_of_other_formulas": [{"formula": "Lu3Al5O12", "space_group": "Ia-3d", "share_of_atoms": 0.8, "formation_energy_eV_per_atom": -3.556, "structure_is_from": "the Materials Project"}, {"formula": "Lu2O3", "space_group": "Ia-3", "share_of_atoms": 0.2, "formation_energy_eV_per_atom": -3.86, "structure_is_from": "the Materials Project"}], "energy_above_that_mixture_meV_per_atom": 100}, "measured": ["Measured on LuAlO3 (perovskite, Pnma): density 8.3 g/cm³ (single crystal, Ce-activated).", "Measured on LuAlO3 (perovskite, Pnma): density 8.34 g/cm³ (single crystal)."], "notes_on_the_results": {"notes": ["Through its 12 O, Lu shares faces with 6 Lu and 8 Al, and corners with 12 Lu. Through its 6 O, Al shares faces with 8 Lu, and corners with 6 Al (Al–O–Al 151 to 180°).", "Another structure of this formula, one from the Materials Project in space group Pnma, lies 92 meV per atom below the crystal. That structure has a formation energy of −3.609 eV per atom and 9.9 Å³ per atom, and is listed with 20 atoms in its primitive cell. On its own mesh of k-points, that structure's gap is 6.8 eV in r²SCAN.", "The relaxed crystal is itself among the listed phases, one built by analogy with a form of CeAlO₃.", "No moments survive from a start with parallel spins.", "The band gap is direct, at Γ."]}, "run_times": {"relaxation_and_ground_state": ["The learned potential PET-MAD, first guess at the structure, which DFT may not use (10 atoms): 14 s on 4 vCPUs (AMD EPYC).", "r²SCAN single point, 2 runs (10 atoms): 9 s (7×7×7 k-mesh) and 10 s (5×5×5 k-mesh, spin-polarised) on 4 vCPUs (AMD EPYC).", "r²SCAN relaxation (10 atoms, 5×5×5 k-mesh, 5 steps): 9 s on 4 vCPUs (AMD EPYC).", "r²SCAN single point with band energies, 2 runs (10 atoms, 5×5×5 k-mesh): 6 s (bands at 3 k-points) and 9 s (bands at 59 k-points) on 4 vCPUs (AMD EPYC).", "Together these used 3.8 vCPU-minutes."]}}